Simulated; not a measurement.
{"formula": "AgCrTeO6", "space_group": "Cc", "property": "orbital make-up of the electronic states", "method": {"name": "r²SCAN, with Löwdin's projections of the states", "program": "our DFT code", "known_error": "In our tests on 61 crystals, our DFT code and VASP agreed within 0.05 eV on a centre and 1 point on a share nine times in ten, but another choice of orbitals often changes a share by 10 to 60% of itself, and typically moves a centre by 0.1 eV, or by 0.3 for an early metal's d and 0.7 for a metal's p."}, "notes": ["Our DFT code projects the states on free atoms' orbitals, made orthogonal by Löwdin's method, and our own script averages over energy, so counts and shares are approximate.", "A shell's centre is the mean energy of the middle 80% of its filled states, over all its element's atoms, and its marks are the means around their 10% and 90% points. Its count includes its share of the bonds, so a formally empty shell has one too.", "What a shell has below the lowest energy that is counted, as in the 2s bands of N, O and F, is left out, so its count can be short.", "Energies are from the valence-band top, and states are counted down to −12 eV, or −17 for Te 5s. A shell may have gaps between its marks, so its centre is a mean and needn't be a level. Weight in a distant band can pull a mark far out, and the centre too.", "The shares of the highest filled and the lowest empty state are means over any states that are degenerate with them. Those within 0.3 eV can differ, since a flatter band nearby can outweigh that state.", "The rest of the states lies in shells that aren't named, such as most elements' outer s, or in no orbital, as between the atoms. Most metals' empty p shells aren't projected on, so their neighbours' counts and shares take in part of that weight.", "These states are calculated without spin–orbit coupling, which would split Te 5p.", "The remaining notes are on the crystal's structure and ground state.", "r²SCAN can choose the wrong magnetic order, or give one to a crystal that really has none."], "caution": "The crystal's structure or ground state is in some doubt; see the notes after the results.", "structure": {"cell": {"a": 5.096, "b": 8.84, "c": 9.589, "beta": 93.42}, "sites": [["Ag", "4a", 0, 0.0018, 0], ["Cr", "4a", 0.0032, 0.3528, 0.2467], ["Te", "4a", 0.002, 0.3062, 0.7463], ["O", "4a", 0.1439, 0.4751, 0.8529], ["O", "4a", 0.1941, 0.1589, 0.8593], ["O", "4a", 0.1941, 0.2186, 0.354], ["O", "4a", 0.3037, 0.3389, 0.1313], ["O", "4a", 0.3068, 0.2781, 0.6369], ["O", "4a", 0.362, 0.0254, 0.1374]], "relaxed_in": "r²SCAN", "starting_structure": "a calculated one from the Open Quantum Materials Database"}, "values": {"filled_shells": {"Ag 4d": {"electrons_per_atom": 9.4, "centre_eV": -2.68, "lower_mark_eV": -4.7, "upper_mark_eV": -1.0}, "Cr 3d": {"electrons_per_atom": 3.9, "centre_eV": -2.94, "lower_mark_eV": -6.1, "upper_mark_eV": -0.2}, "Te 5s": {"electrons_per_atom": 0.7, "centre_eV": -10.03, "lower_mark_eV": -10.3, "upper_mark_eV": -6.2}, "Te 5p": {"electrons_per_atom": 1.2, "centre_eV": -6.14, "lower_mark_eV": -6.7, "upper_mark_eV": -3.3}, "O 2p": {"electrons_per_atom": 4.9, "centre_eV": -3.42, "lower_mark_eV": -6.4, "upper_mark_eV": -1.2}}, "shares_within_0.3_eV_of_the_valence_band_top_percent": {"Cr 3d": 42, "O 2p": 41, "Ag 4d": 12, "Te 5p": 1, "Te 5s": 1, "the rest": 4}, "shares_within_0.3_eV_of_the_conduction_band_bottom_percent": {"O 2p": 42, "Ag 4d": 38, "Cr 3d": 14, "Te 5p": 1, "the rest": 5}, "shares_of_the_highest_filled_state_percent": {"Cr 3d": 50, "O 2p": 42, "Ag 4d": 4, "the rest": 4}, "shares_of_the_lowest_empty_state_percent": {"Ag 4d": 38, "O 2p": 36, "Cr 3d": 19, "Te 5p": 1, "the rest": 7}}, "ground_state": {"method": "r²SCAN", "program": "our DFT code", "energy_above_hull_meV_per_atom": 59, "magnetic_order": "antiferromagnetic"}, "notes_on_the_results": {"notes": ["The remaining notes are on the crystal's structure and ground state.", "The crystal's relaxation began in space group P-31c with 18 atoms in the primitive cell, and didn't keep that symmetry.", "Without a U, the gap in r²SCAN of a compound with moments on an open d shell can be several times too narrow."]}, "run_times": {"this_property": ["Our DFT code, r²SCAN single point with density of states (18 atoms, 147 k-points, 1,014-point k-mesh for the density of states, spin-polarised): 4.1 min on 16 vCPUs (AMD EPYC)."]}}